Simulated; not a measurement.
{"formula": "Nd2Ti2O7", "space_group": "P2_1", "property": "Bader charges", "method": {"name": "r²SCAN, with Bader's analysis of the density", "program": "our DFT code", "known_error": "In our tests on ten compounds of lanthanides with 4f in the core, our DFT code's charge on the lanthanide was 0.03 to 0.08 e higher than VASP's, and no other element's differed by more."}, "notes": ["Sites are numbered by element in the order of the structure's list, and are given only where an element's atoms differ by 0.05 e or more.", "A Bader charge is not an oxidation state: in a salt it's usually smaller, and in an alloy it also counts how the atoms share the space.", "Our own script averages the atoms' charges, and gives any maximum of the density on a bond between two like atoms of a non-metal or metalloid to those atoms.", "The remaining notes are on the crystal's structure and ground state.", "Nd is calculated as trivalent, with its 4f electrons held in the core, so their moment and levels are left out. Its PAW file is pslibrary's, regenerated with an added f projector that was set by agreement with VASP.", "The gap in r²SCAN is usually too narrow, but the 4f levels that are left out, above all Pr's and Tb's, can really lie inside a wide gap, and make the real one narrower still."], "structure": {"cell": {"a": 7.671, "b": 5.488, "c": 13.108, "beta": 98.49}, "sites": [["Nd", "2a", 0.1453, 0, 0.0718], ["Nd", "2a", 0.2293, 0.5975, 0.4106], ["Nd", "2a", 0.2815, 0.1091, 0.6211], ["Nd", "2a", 0.3509, 0.5688, 0.8826], ["Ti", "2a", 0.0315, 0.5936, 0.6197], ["Ti", "2a", 0.0728, 0.0679, 0.8204], ["Ti", "2a", 0.4144, 0.5601, 0.1743], ["Ti", "2a", 0.4719, 0.0953, 0.3777], ["O", "2a", 0.0224, 0.9109, 0.6831], ["O", "2a", 0.0431, 0.3355, 0.5196], ["O", "2a", 0.0781, 0.8008, 0.9058], ["O", "2a", 0.1164, 0.3984, 0.7276], ["O", "2a", 0.1301, 0.2849, 0.9286], ["O", "2a", 0.174, 0.6607, 0.195], ["O", "2a", 0.2228, 0.0422, 0.3908], ["O", "2a", 0.2729, 0.6843, 0.5921], ["O", "2a", 0.3272, 0.0033, 0.8062], ["O", "2a", 0.3734, 0.2776, 0.1116], ["O", "2a", 0.4094, 0.7684, 0.0587], ["O", "2a", 0.4326, 0.4148, 0.3186], ["O", "2a", 0.4673, 0.3363, 0.5214], ["O", "2a", 0.4972, 0.4025, 0.7305]], "relaxed_in": "r²SCAN", "starting_structure": "a measured one from the Crystallography Open Database"}, "values": {"mean_charges_e": {"Nd": 2.25, "Ti": 2.31, "O": -1.3}, "charges_of_unlike_sites_e": {"Nd1": 2.25, "Nd2": 2.23, "Nd3": 2.21, "Nd4": 2.29, "O1": -1.32, "O2": -1.35, "O3": -1.3, "O4": -1.26, "O5": -1.29, "O6": -1.3, "O7": -1.31, "O8": -1.32, "O9": -1.32, "O10": -1.22, "O11": -1.32, "O12": -1.31, "O13": -1.35, "O14": -1.26}, "mean_basin_volumes_Å3": {"Nd": 15.9, "Ti": 7.0, "O": 13.0}}, "ground_state": {"method": "r²SCAN", "program": "our DFT code", "energy_above_hull_meV_per_atom": 0, "magnetic_order_without_4f_moments": "none"}, "run_times": {"this_property": ["Our DFT code, r²SCAN single point with Bader charges (44 atoms, 80 k-points): 76 s on 16 vCPUs (AMD EPYC)."]}}